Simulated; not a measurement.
{"formula": "YNi2", "space_group": "Fd-3m", "property": "Bader charges", "method": {"name": "r²SCAN, with Bader's analysis of the density", "program": "our DFT code", "known_error": "In our tests on over 100 crystals, our DFT code's and VASP's mean charges of an element differed by 0.01 e in the median, and by about 0.3 e at most, in perchlorates, where our DFT code's match a calculation with all the electrons."}, "notes": ["A Bader charge is not an oxidation state: in a salt it's usually smaller, and in an alloy it also counts how the atoms share the space.", "Our own script averages the atoms' charges, and gives any maximum of the density on a bond between two like atoms of a non-metal or metalloid to those atoms.", "Electrons between the atoms, as in an electride, count as an atom's unless the density has a maximum there."], "values": {"mean_charges_e": {"Y": 1.48, "Ni": -0.74}, "mean_basin_volumes_Å3": {"Y": 14.5, "Ni": 15.3}}, "structure": {"origin_choice": 2, "cell": {"a": 7.122}, "sites": [["Y", "8a", 0.125, 0.125, 0.125], ["Ni", "16d", 0.5, 0.5, 0.5]], "relaxed_in": "r²SCAN", "starting_structure": "a calculated one from the Materials Project"}, "ground_state": {"method": "r²SCAN", "program": "our DFT code", "energy_above_hull_meV_per_atom": 5, "magnetic_order": "none"}, "run_times": {"this_property": ["Our DFT code, r²SCAN single point with Bader charges (6 atoms, 1,024 k-points): 6 s on 4 vCPUs (AMD EPYC)."]}}